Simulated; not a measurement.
{"formula": "La6RhIr3", "space_group": "P2_1/m", "property": "relaxed structure and formation energy", "method": {"name": "r²SCAN", "program": "our DFT code", "known_error": "On alloys and other crystals with few anions or none in our tests, it missed measured formation enthalpies by 0.05 eV per atom and volumes by 1.5% on average. Its competing phases and elements may have used any of our builds. Put on one zero, their energies agreed within 0.13 meV per atom in nine of ten, but about one magnetic run in fifty ended in another state."}, "notes": ["The values with spin–orbit coupling rest on a further run, with no atom moved. All the others leave it out. In our tests on six compounds, our DFT code and VASP differed by 0.01 eV per atom on average in the coupling's effect on the formation energy.", "The hull is built from a list of measured and predicted phases of these elements, in the same method. Most of those were relaxed by a learned potential and then loosely by DFT, which in a few left the potential's cell as it was.", "In our tests the cohesive energies of 22 transition metals missed by 0.4 eV per atom on average, and a compound carries its elements' errors in proportion.", "The states at the Fermi level are averaged over about 0.1 eV.", "A label such as La1 counts that element's sites, in the structure's order.", "The formation energy is relative to double hcp La, fcc Rh and fcc Ir.", "Our list of phases has no other structure of this formula, so none was compared."], "values": {"formation_energy_eV_per_atom": -0.724, "energy_above_hull_meV_per_atom": 21, "cohesive_energy_eV_per_atom": 5.76, "band_gap_eV": 0.0, "states_at_fermi_level_per_eV_per_atom": 0.53, "unenhanced_sommerfeld_coefficient_mJ_per_K2_per_mol_of_atoms": 1.25, "density_g_per_cm3": 8.74, "volume_Å3_per_atom": 28.75, "magnetic_order": "none", "formation_energy_with_spin_orbit_eV_per_atom": -0.695, "band_gap_with_spin_orbit_eV": 0.0, "states_at_fermi_level_with_spin_orbit_per_eV_per_atom": 0.55, "dimensions_of_bonding": 3, "is_polar": false, "nearest_neighbours_Å": {"La–Ir": 2.8, "La–Rh": 2.87}, "neighbours": {"La1": "4 Ir (2 at 2.80, 1 at 2.85 and 1 at 3.57 Å) and 6 La (2 at 3.73, 3 at 3.77 and 1 at 3.94 Å)", "La2": "4 Ir (2 at 2.88, 1 at 2.95 and 1 at 2.96 Å) and 2 La at 3.84 Å", "La3": "3 Rh (2 at 2.87 and 1 at 3.22 Å), 2 Ir at 3.05 Å and 11 La at 3.79 to 4.21 Å", "La4": "3 Ir (1 at 2.87 and 2 at 2.93 Å), 2 Rh at 3.29 Å and 7 La at 3.59 to 4.03 Å", "La5": "3 Ir (2 at 2.80 and 1 at 2.90 Å), 1 Rh at 3.55 Å and 6 La at 3.77 to 3.92 Å", "La6": "3 Ir (2 at 2.93 and 1 at 3.01 Å), 2 Rh at 3.22 Å and 7 La at 3.59 to 4.12 Å", "Rh": "8 La (2 at 2.87 and 6 at 3.22 to 3.55 Å, the nearest two 94° apart)", "Ir1": "6 La at 2.85 to 2.96 Å [octahedron, angles 81 to 101°]", "Ir2": "6 La at 2.80 to 2.95 Å [octahedron, angles 85 to 97°]", "Ir3": "7 La (6 at 2.80 to 3.05 and 1 at 3.57 Å)"}, "shortest_distances_of_other_pairs_Å": {"Rh–Ir": 3.95}, "lowest_mixture_of_other_formulas": [{"formula": "La5Ir3", "space_group": "P4/ncc", "share_of_atoms": 0.8, "formation_energy_eV_per_atom": -0.729, "structure_is_from": "the Materials Project"}, {"formula": "LaRh", "space_group": "P6_3/mmc", "share_of_atoms": 0.2, "formation_energy_eV_per_atom": -0.812, "structure_is_from": "Alexandria"}], "energy_above_that_mixture_meV_per_atom": 21}, "structure": {"cell": {"a": 11.949, "b": 4.213, "c": 12.159, "beta": 110.02}, "sites": [["La", "2e", 0.0491, 0.25, 0.3981], ["La", "2e", 0.1008, 0.25, 0.9401], ["La", "2e", 0.3976, 0.25, 0.5543], ["La", "2e", 0.5731, 0.25, 0.9021], ["La", "2e", 0.7173, 0.25, 0.2409], ["La", "2e", 0.7606, 0.25, 0.7263], ["Rh", "2e", 0.4532, 0.25, 0.3134], ["Ir", "2e", 0.0646, 0.25, 0.1691], ["Ir", "2e", 0.3402, 0.25, 0.9211], ["Ir", "2e", 0.7983, 0.25, 0.4942]], "relaxed_in": "r²SCAN", "before_relaxation": {"source": "a calculated one from the Alexandria database", "space_group": "P2_1/m", "cell": {"a": 11.957, "b": 4.227, "c": 12.204, "beta": 109.91}, "sites": [["La", "2e", 0.0451, 0.25, 0.3953], ["La", "2e", 0.1019, 0.25, 0.9401], ["La", "2e", 0.3951, 0.25, 0.5514], ["La", "2e", 0.5731, 0.25, 0.901], ["La", "2e", 0.7124, 0.25, 0.2409], ["La", "2e", 0.7608, 0.25, 0.7264], ["Rh", "2e", 0.454, 0.25, 0.3111], ["Ir", "2e", 0.0656, 0.25, 0.1684], ["Ir", "2e", 0.3412, 0.25, 0.9222], ["Ir", "2e", 0.7997, 0.25, 0.4957]]}}, "notes_on_the_results": {"notes": ["DFT reaches this structure both by itself and after a learned potential has taken the relaxation's first steps. No distortion of lower symmetry was looked for, except any that an order of spins or orbitals brings, so the crystal may be unstable against one.", "No lower state came from starting with parallel spins."]}, "run_times": {"relaxation_and_ground_state": ["The learned potential PET-MAD, first guess at the structure, which DFT may not use (20 atoms): 16 s on 4 vCPUs (AMD EPYC).", "Our DFT code, r²SCAN single point, 2 runs (20 atoms, 18 k-points, spin-polarised): 37 to 48 s each on 4 vCPUs (AMD EPYC).", "Our DFT code, r²SCAN single point, 4 runs (20 atoms): from 12 s (60 k-points, light settings) to 62 s (144 k-points) on 16 vCPUs, summing to 2.0 min.", "Our DFT code, r²SCAN relaxation, 2 runs (20 atoms, 6 steps): 33 s (32 k-points) and 53 s (72 k-points) on 16 vCPUs (Intel Xeon).", "Our DFT code, r²SCAN single point with band energies (20 atoms, 84 k-points, bands at 148 k-points): 47 s on 16 vCPUs (AMD EPYC).", "Our DFT code, r²SCAN single point with density of states (20 atoms, 48 k-points, 384-point k-mesh for the density of states): 39 s on 16 vCPUs (Intel Xeon).", "Our DFT code, r²SCAN+SOC single point with density of states (20 atoms, 48 k-points, 384-point k-mesh for the density of states): 3.0 min on 16 vCPUs (Intel Xeon).", "Together these used 2.2 vCPU-hours."]}}